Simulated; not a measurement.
{"formula": "LuRhAl", "space_group": "Pnma", "property": "relaxed structure and formation energy", "method": {"name": "r²SCAN", "program": "dft", "known_error": "On alloys and other crystals with few anions or none in our tests, it missed measured formation enthalpies by 0.05 eV per atom and volumes by 1.5% on average. Its competing phases and elements may have used one too. Put on one zero, their energies agreed within 0.13 meV per atom in nine of ten, but about one magnetic run in fifty ended in another state."}, "notes": ["A learned potential took the relaxation's first steps, and DFT finished it. No distortion of lower symmetry was looked for, except any that an order of spins or orbitals brings, so the crystal may be unstable against one.", "The hull is built from a list of measured and predicted phases of these elements, in the same method. Most of those were relaxed by a learned potential and then loosely by DFT, which in a few left the potential's cell as it was.", "In our tests the cohesive energies of 22 transition metals missed by 0.4 eV per atom on average, and a compound carries its elements' errors in proportion.", "The states at the Fermi level are averaged over about 0.1 eV.", "The formation energy is relative to hcp Lu (ferromagnetic in r²SCAN, unlike the real metal; the moments lower it by about 25 meV per atom), fcc Rh and fcc Al."], "caution": "Some of these results are doubtful; see the notes after them.", "structure": {"cell": {"a": 6.692, "b": 4.157, "c": 7.832}, "sites": [["Lu", "4c", 0.0346, 0.25, 0.178], ["Rh", "4c", 0.2636, 0.25, 0.8757], ["Al", "4c", 0.1372, 0.25, 0.5587]], "relaxed_in": "r²SCAN", "before_relaxation": {"source": "a calculated one from the Open Quantum Materials Database", "space_group": "Pnma", "cell": {"a": 6.753, "b": 4.152, "c": 7.917}, "sites": [["Lu", "4c", 0.0359, 0.25, 0.1777], ["Rh", "4c", 0.2623, 0.25, 0.8752], ["Al", "4c", 0.1368, 0.25, 0.5588]]}}, "values": {"formation_energy_eV_per_atom": -0.985, "energy_above_hull_meV_per_atom": 0, "cohesive_energy_eV_per_atom": 5.44, "band_gap_eV": 0.0, "states_at_fermi_level_per_eV_per_atom": 0.49, "unenhanced_sommerfeld_coefficient_mJ_per_K2_per_mol_of_atoms": 1.17, "density_g_per_cm3": 9.29, "volume_Å3_per_atom": 18.16, "magnetic_order": "none", "dimensions_of_bonding": 3, "is_polar": false, "nearest_neighbours_Å": {"Rh–Al": 2.55, "Lu–Rh": 2.82}, "neighbours": {"Lu": "5 Rh (1 at 2.82, 2 at 2.91 and 2 at 2.92 Å), 6 Al at 3.06 to 3.24 Å and 4 Lu (2 at 3.51 and 2 at 3.53 Å)", "Rh": "4 Al (1 at 2.55, 2 at 2.61 and 1 at 2.62 Å) and 5 Lu (1 at 2.82, 2 at 2.91 and 2 at 2.92 Å)", "Al": "4 Rh (1 at 2.55, 2 at 2.61 and 1 at 2.62 Å), 2 Al at 2.92 Å and 6 Lu at 3.06 to 3.24 Å [distorted cuboctahedron]"}, "shortest_distances_of_other_pairs_Å": {"Rh–Rh": 3.88}, "lowest_mixture_of_other_formulas": [{"formula": "Lu2Rh2Al", "space_group": "Immm", "share_of_atoms": 0.556, "formation_energy_eV_per_atom": -0.987, "structure_is_from": "Alexandria"}, {"formula": "Lu2RhAl3", "space_group": "P6_3/mmc", "share_of_atoms": 0.333, "formation_energy_eV_per_atom": -0.8, "structure_is_by_analogy": true}, {"formula": "RhAl", "space_group": "Pm-3m", "share_of_atoms": 0.111, "formation_energy_eV_per_atom": -1.167, "structure_is_from": "the Materials Project"}], "energy_above_that_mixture_meV_per_atom": -40}, "notes_on_the_results": {"notes": ["Learned potentials relaxed some other structures of this formula and put them higher, and DFT didn't calculate them, so one may still be lower.", "The relaxed crystal is itself among the listed phases, one built by analogy with a form of TmRhAl.", "No lower state came from starting with parallel or opposed spins."]}, "run_times": {"relaxation_and_ground_state": ["r²SCAN single point, 8 runs (12 atoms): from 12 s (144 k-points, light settings) to 37 s (144 k-points, spin-polarised, light settings) on 4 vCPUs (AMD EPYC), summing to 3.3 min.", "r²SCAN single point, 4 runs: from 11 s (12 atoms, 144 k-points, spin-polarised, light settings) to 20 s (24 atoms, 72 k-points, spin-polarised, light settings) on 16 vCPUs (AMD EPYC), summing to 62 s.", "r²SCAN relaxation, 2 runs (12 atoms): 17 s (200 k-points, 6 steps) and 19 s (420 k-points, 5 steps) on 16 vCPUs (AMD EPYC).", "r²SCAN single point with band energies (12 atoms, 224 k-points, bands at 198 k-points): 21 s on 16 vCPUs (AMD EPYC).", "Together these used 45 vCPU-minutes."]}}